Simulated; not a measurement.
{"formula": "La6N3S4Br", "space_group": "Pnma", "property": "orbital make-up of the electronic states", "method": {"name": "r²SCAN, with Löwdin's projections of the states", "program": "our DFT code", "known_error": "In our tests on 61 crystals, our DFT code and VASP agreed within 0.05 eV on a centre and 1 point on a share nine times in ten, but another choice of orbitals often changes a share by 10 to 60% of itself, and typically moves a centre by 0.1 eV, or by 0.3 for an early metal's d and 0.7 for a metal's p."}, "notes": ["Our DFT code projects the states on free atoms' orbitals, made orthogonal by Löwdin's method, and our own script averages over energy, so counts and shares are approximate.", "A shell's centre is the mean energy of the middle 80% of its filled states, over all its element's atoms, and its marks are the means around their 10% and 90% points. Its count includes its share of the bonds, so a formally empty shell has one too.", "What a shell has below the lowest energy that is counted, as in the 2s bands of N, O and F, is left out, so its count can be short.", "Energies are from the valence-band top, and states are counted down to −12 eV. A shell may have gaps between its marks, so its centre is a mean and needn't be a level. Weight in a distant band can pull a mark far out, and the centre too.", "The shares of the highest filled and the lowest empty state are means over any states that are degenerate with them. Those within 0.3 eV can differ, since a flatter band nearby can outweigh that state.", "The rest of the states lies in shells that aren't named, such as most elements' outer s, or in no orbital, as between the atoms. Most metals' empty p shells aren't projected on, so their neighbours' counts and shares take in part of that weight.", "The d shell of La is wide enough to take in part of the neighbours' states, so its weight in the filled states can be too high.", "The f shell of La is empty in the free atom, so its count is mixed in from other states, and its weight in the filled states depends much on the projection.", "r²SCAN puts the empty f levels of La too low, so their share of the lowest empty states can be too high.", "These states are calculated without spin–orbit coupling, which would split Br 4p.", "The remaining notes are on the crystal's structure and ground state.", "The gap in r²SCAN is typically 20 to 30% too narrow, by our tests."], "structure": {"cell": {"a": 11.695, "b": 4.112, "c": 27.915}, "sites": [["La", "4c", 0.059, 0.25, 0.0782], ["La", "4c", 0.0588, 0.25, 0.8083], ["La", "4c", 0.0992, 0.25, 0.5364], ["La", "4c", 0.1264, 0.25, 0.2831], ["La", "4c", 0.2512, 0.25, 0.6718], ["La", "4c", 0.2544, 0.25, 0.9369], ["N", "4c", 0.3844, 0.25, 0.7377], ["N", "4c", 0.4017, 0.25, 0.986], ["N", "4c", 0.4348, 0.25, 0.6263], ["S", "4c", 0.2945, 0.25, 0.1026], ["S", "4c", 0.3133, 0.25, 0.3637], ["S", "4c", 0.3551, 0.25, 0.4958], ["S", "4c", 0.3663, 0.25, 0.2362], ["Br", "4c", 0.46, 0.25, 0.8624]], "relaxed_in": "r²SCAN", "starting_structure": "a measured one from the Crystallography Open Database"}, "values": {"filled_shells": {"La 5d": {"electrons_per_atom": 1.7, "centre_eV": -2.48, "lower_mark_eV": -9.5, "upper_mark_eV": -0.7}, "La 4f": {"electrons_per_atom": 0.2, "centre_eV": -1.18, "lower_mark_eV": -5.1, "upper_mark_eV": -0.4}, "N 2p": {"electrons_per_atom": 3.9, "centre_eV": -0.98, "lower_mark_eV": -2.0, "upper_mark_eV": -0.4}, "S 3p": {"electrons_per_atom": 4.7, "centre_eV": -2.05, "lower_mark_eV": -3.0, "upper_mark_eV": -0.9}, "Br 4p": {"electrons_per_atom": 5.3, "centre_eV": -3.37, "lower_mark_eV": -3.8, "upper_mark_eV": -1.9}}, "shares_within_0.3_eV_of_the_valence_band_top_percent": {"N 2p": 60, "S 3p": 18, "La 5d": 10, "La 4f": 8, "the rest": 5}, "shares_within_0.3_eV_of_the_conduction_band_bottom_percent": {"La 5d": 73, "La 4f": 8, "S 3p": 6, "N 2p": 3, "Br 4p": 1, "the rest": 10}, "shares_of_the_highest_filled_state_percent": {"N 2p": 68, "S 3p": 12, "La 4f": 9, "La 5d": 5, "the rest": 5}, "shares_of_the_lowest_empty_state_percent": {"La 5d": 73, "S 3p": 7, "La 4f": 7, "N 2p": 4, "the rest": 9}}, "ground_state": {"method": "r²SCAN", "program": "our DFT code", "energy_above_hull_meV_per_atom": 0, "magnetic_order": "none"}, "run_times": {"this_property": ["Our DFT code, r²SCAN single point with density of states (56 atoms, 54 k-points, 210-point k-mesh for the density of states): 9.4 min on 16 vCPUs (AMD EPYC)."]}}